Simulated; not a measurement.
{"formula": "HfFeP", "space_group": "P-62m", "property": "magnetic moments under pressure", "method": {"name": "r²SCAN, from cells of slightly less and more volume with the shape and atoms relaxed, at 0 K", "program": "dft", "known_error": "In our tests of r²SCAN on three strongly magnetic metals, the net moment's fall with pressure was within 12% of the measured one in two of them, but three times too small in YFe₂, and in 29 crystals whose d ln m/d ln V was 1 or more, another meta-GGA found no magnetic order in half, and typically differed by a factor of two in the rest."}, "notes": ["The values leave out spin–orbit coupling.", "The remaining notes are on the crystal's structure and ground state.", "r²SCAN can give a metal moments that are too large, or that the real one lacks, and can choose the wrong order."], "caution": "The crystal's structure or ground state is in some doubt; see the notes after the results.", "values": {"log_moment_slope_with_log_volume": 1.53, "hydrostatic_bulk_modulus_GPa": 184}, "structure": {"cell": {"a": 6.449, "c": 3.499}, "sites": [["Hf", "3f", 0.4058, 0, 0], ["Fe", "3g", 0.7496, 0, 0.5], ["P", "1a", 0, 0, 0], ["P", "2d", "1/3", "2/3", 0.5]], "relaxed_in": "r²SCAN", "starting_structure": "a calculated one from the Alexandria database"}, "ground_state": {"method": "r²SCAN", "program": "dft", "energy_above_hull_meV_per_atom": 0, "magnetic_order": "antiferromagnetic"}, "notes_on_the_results": {"notes": ["With 2% less and more volume (steps of 0.02 in ln V), and the shape and atoms relaxed, in the same magnetic order, the pressure changes by +3.85 and −3.51 GPa, which is a bulk modulus of 184 GPa. Each 1% of volume changes a by 0.36% and c by 0.29%.", "The integral of the spin density's size, which is 0.78 μB per atom, changes by −3.04% when squeezed and by +3.10% when stretched, so d ln m/d ln V is 1.53.", "The remaining notes are on the crystal's structure and ground state.", "A non-collinear magnetic order, of which none was calculated, is likely to be lower.", "In its magnetic order, a distortion shifts atoms by up to 0.02 Å, which is averaged out in the structure that is given."]}, "run_times": {"this_property": ["r²SCAN relaxation in a fixed cell, 6 runs (18 atoms, 360 k-points, spin-polarised): from 81 s to 2.1 min (both of those: 3 steps) on 16 vCPUs (Intel Xeon), summing to 10 min."]}}